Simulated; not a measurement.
{"formula": "La2IrAgGa", "space_group": "P2_1/m", "property": "optical response and colour of a metal", "method": {"name": "r²SCAN", "program": "dft", "known_error": "In our tests on 21 metals, its reflectance near 633 nm missed the measured one by 4 percentage points in the median, but by 19 to 28 in copper, TiN and AuAl₂, and in an earlier test by 38 in VN."}, "notes": ["The spectrum is that of independent particles, without local fields or spin–orbit coupling. The free electrons' damping isn't calculated, but taken as 0.1 eV. The transitions between bands are smeared by 0.1 eV, and their lifetimes, which would smooth peaks and dips, are left out.", "A reflectance is a flat surface's at normal incidence, and the colour is that of its mirror reflection in daylight. They and ε are means over polarisations. The film is free-standing and has that mean ε, and the sunlight is AM1.5G. The sphere is far smaller than the wavelength, and a value for a range is a mean over photon energy.", "r²SCAN puts the filled d bands of Ag too high, so any transitions from them begin too low, in a true metal by some tenths of an eV. r²SCAN misplaces the f levels of La, so the transitions from or to them are unreliable.", "The lowest plasmon is taken as the first energy at which ε₁ rises through zero with an ε₂ under 2, or under 5 if that zero is sharp. The strongest peak of energy loss can lie far higher. Over 8 eV ε₁ often grazes zero, so the plasmon can be many eV wide, and another zero could have counted. Its energy hasn't been tested against measurement."], "structure": {"cell": {"a": 7.554, "b": 4.511, "c": 7.782, "beta": 110.62}, "sites": [["La", "2e", 0.1313, 0.25, 0.3479], ["La", "2e", 0.2777, 0.25, 0.9524], ["Ir", "2e", 0.8713, 0.25, 0.8987], ["Ag", "2e", 0.6561, 0.25, 0.3472], ["Ga", "2e", 0.5444, 0.25, 0.6721]], "relaxed_in": "r²SCAN", "starting_structure": "a calculated one from the Alexandria database"}, "values": {"unscreened_plasma_energy_of_free_electrons_eV": 2.9, "least_unscreened_plasma_energy_over_polarisations_eV": 2.49, "polarisation_of_plasmon_and_onset": "in the direction in which the crystal conducts best", "lowest_plasmon_eV": 12.55, "interband_onset_eV": null, "reflectance_percent": {"450 nm": 46, "550 nm": 53, "633 nm": 53, "650 nm": 54}, "permittivity_at_633_nm": {"ε1": -1.8, "ε2": 17}, "interband_ε2": {"0.5 eV": 78, "0.75 eV": 57, "1 eV": 38, "1.25 eV": 26, "1.5 eV": 22, "2 eV": 17, "3 eV": 12, "5 eV": 7.3}, "plasmonic_quality_−ε1/ε2_at_633_nm": 0.1, "colour_CIELAB": {"L*": 78, "a*": -1, "b*": 6, "C*": 6}, "sunlight_absorbed_by_an_opaque_piece_percent": 42, "daylight_through_a_10_nm_film_percent": 28, "width_of_hyperbolic_range_eV": 0.0, "absorption_of_a_small_sphere_in_water_um2_per_um3": {"400 to 700 nm": 18, "700 to 1350 nm": 5.8}, "mean_interband_ε2_from_800_to_2500_nm": 41}, "ground_state": {"method": "r²SCAN", "program": "dft", "energy_above_hull_meV_per_atom": 75, "magnetic_order": "none"}, "notes_on_the_results": {"notes": ["The free electrons' plasma energy is 2.90 eV (3.3 along b, 2.9 at 34° from a and 2.5 at 54° from c). The plasmon is given for light polarised in the direction in which the crystal conducts best. With the transitions between bands, the lowest plasmon lies at 12.55 eV, where that polarisation's ε₁ rises through zero and ε₂, with the free electrons' part, is 0.68.", "For light polarised in the direction in which the crystal conducts best, the ε₂ of the transitions between bands is already over 1 at 0.3 eV, the lowest energy that is looked at, so no onset is given. A clear window, in which it stays under 1 just above the plasmon, is looked for only where the plasmon lies under 5 eV.", "At 633 nm, by axis, ε is −3.5 + 19i perpendicular to the bc plane, −3.1 + 17i along b and 1.3 + 16i along c. Depending on the polarisation, the reflectance runs from 49 to 57%, a contrast of 8 points.", "The absorption of a small sphere of it in water has no strong, clear peak between 0.5 and 5 eV, but rises to 70 μm² per μm³ by 5 eV. The sphere's plasmon needs ε₁ near −3.5 and a small ε₂.", "From 2.44 eV to 3.46 eV, ε₁ is negative for one polarisation and positive for another, and that is the widest of several such stretches. But to count as hyperbolic it has to be larger in size than ε₂ in both, and no such range is 0.05 eV wide. Within that stretch it comes nearest at 2.80 eV, where ε is −1.3 + 11i along b and 1.6 + 13i at 26° from a."]}, "run_times": {"this_property": ["r²SCAN single point with independent-particle optics (10 atoms, 240 k-points, 120-point k-mesh for the optics, 199 bands, k·p interpolation between the k-points): 62 s on 16 vCPUs (AMD EPYC)."]}}